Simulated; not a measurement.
{"formula": "CoVSe2", "space_group": "P-4m2", "property": "relaxed structure and formation energy", "method": {"name": "r²SCAN+rVV10", "program": "dft", "known_error": "On layered crystals in our tests, it missed measured formation enthalpies by 0.08 eV per atom and volumes by 1.9% on average. Its competing phases and elements may have used any of our builds. Put on one zero, their energies agreed within 0.13 meV per atom in nine of ten, but about one magnetic run in fifty ended in another state."}, "notes": ["A learned potential took the relaxation's first steps, and DFT finished it. No distortion of lower symmetry was looked for, except any that an order of spins or orbitals brings, so the crystal may be unstable against one.", "The hull is built from a list of measured and predicted phases of these elements, in the same method. Most of those were relaxed by a learned potential and then loosely by DFT, which in a few left the potential's cell as it was.", "In our tests the cohesive energies of 22 transition metals missed by 0.4 eV per atom on average, and a compound carries its elements' errors in proportion.", "The states at the Fermi level are averaged over about 0.1 eV.", "The formation energy is relative to ferromagnetic fcc Co (lower in r²SCAN+rVV10 than its usual form), bcc V and trigonal Se.", "Without a U, r²SCAN+rVV10 can turn an insulating sulfide or selenide with moments into a metal, as r²SCAN did GaV₄S₈ in our tests, though most such metals had no gap in HSE06 either.", "r²SCAN+rVV10 can give a metal moments that are too large, or that the real one lacks, and can choose the wrong order.", "r²SCAN puts the magnetic metals Cr, Fe and Co too low in energy beside many of their compounds, so this crystal's energy above the hull may be too high."], "caution": "Some of these results are doubtful; see the notes after them.", "values": {"formation_energy_eV_per_atom": -0.582, "energy_above_hull_meV_per_atom": 134, "cohesive_energy_eV_per_atom": 4.41, "band_gap_eV": 0.0, "states_at_fermi_level_per_eV_per_atom": 0.41, "unenhanced_sommerfeld_coefficient_mJ_per_K2_per_mol_of_atoms": 0.96, "density_g_per_cm3": 5.47, "volume_Å3_per_atom": 20.34, "magnetic_order": "ferrimagnetic", "kind_of_order_is_decided_in_this_method": false, "net_moment_μB_per_formula_unit": 0.0, "dimensions_of_bonding": 2, "is_polar": false, "nearest_neighbours_Å": {"Co–Se": 2.42, "V–Se": 2.42}, "neighbours": {"Co": "4 Se at 2.42 Å and 4 V at 2.64 Å [CoSe₄ tetrahedron, angles 101 to 114°]", "V": "4 Se at 2.42 Å and 4 Co at 2.64 Å [VSe₄ tetrahedron, angles 101 to 114°]", "Se": "2 Co at 2.42 Å and 2 V at 2.42 Å"}, "shortest_distances_of_other_pairs_Å": {"Co–Co": 3.74, "V–V": 3.74}, "lowest_mixture_of_other_formulas": [{"formula": "V3Se4", "space_group": "C2/m", "share_of_atoms": 0.583, "formation_energy_eV_per_atom": -1.055, "structure_is_from": "the Materials Project"}, {"formula": "Co3Se4", "space_group": "Fd-3m", "share_of_atoms": 0.292, "formation_energy_eV_per_atom": -0.346, "structure_is_from": "the Materials Project"}, {"formula": "Co", "share_of_atoms": 0.125}], "energy_above_that_mixture_meV_per_atom": 134}, "structure": {"cell": {"a": 3.738, "c": 5.821}, "sites": [["Co", "1a", 0, 0, 0], ["V", "1b", 0.5, 0.5, 0], ["Se", "2g", 0, 0.5, 0.2646]], "relaxed_in": "r²SCAN+rVV10", "before_relaxation": {"source": "a calculated one from the Alexandria database", "space_group": "P-4m2", "cell": {"a": 3.736, "c": 6.486}, "sites": [["Co", "1a", 0, 0, 0], ["V", "1b", 0.5, 0.5, 0], ["Se", "2g", 0, 0.5, 0.2369]]}}, "notes_on_the_results": {"notes": ["Another order lies about as low in the rougher runs, and the net moment is small, so the kind of order isn't decided.", "Through its 4 Se, Co shares edges with 4 V, and corners with 4 Co (Co–Se–Co 101°). Through its 4 Se, V shares edges with 4 Co, and corners with 4 V (V–Se–V 101°).", "The strongest bonds, judged by their lengths, form layers, and the shortest contact between those is Se–Se at 3.81 Å.", "Another structure of this formula, one from OQMD in space group P2_1/c, lies 9 meV per atom above the crystal."]}, "run_times": {"relaxation_and_ground_state": ["The learned potential PET-OMat, first guess at the structure, which DFT may not use (4 atoms): 8 s on 4 vCPUs (Intel Xeon).", "r²SCAN+rVV10 single point, 33 runs: from 8 s (4 atoms, 384 k-points, light settings) to 43 s (8 atoms, 192 k-points, spin-polarised, light settings) on 4 vCPUs (AMD EPYC), summing to 10 min.", "r²SCAN+rVV10 single point, 6 runs (spin-polarised, light settings): from 11 s (8 atoms, 192 k-points) to 16 s (16 atoms, 96 k-points) on 16 vCPUs (AMD EPYC), summing to 81 s.", "r²SCAN+rVV10 relaxation, 10 runs (spin-polarised): from 12 s (4 atoms, 490 k-points, 4 steps) to 55 s (8 atoms, 240 k-points, 7 steps) on 16 vCPUs (AMD EPYC), summing to 4.4 min.", "r²SCAN+rVV10 single point with band energies, 4 runs (4 atoms, 2,592 k-points, spin-polarised): from 14 s (bands at 5 k-points) to 18 s (bands at 10 k-points) on 16 vCPUs (AMD EPYC), summing to 65 s.", "Together these used 2.5 vCPU-hours."]}}